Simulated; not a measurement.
{"formula": "ErAl3", "space_group": "Pm-3m", "property": "relaxed structure and formation energy", "method": {"name": "r²SCAN", "program": "our DFT code", "known_error": "On compounds of trivalent lanthanides with 4f in the core in our tests, it missed measured volumes by 1.5% and five formation enthalpies by 0.1 eV per atom on average. Its competing phases and elements may have used one too. Put on one zero, their energies agreed within 0.13 meV per atom in nine of ten, but about one magnetic run in fifty ended in another state."}, "notes": ["A learned potential took the relaxation's first steps, and DFT finished it. No distortion of lower symmetry was looked for, except any that an order of spins or orbitals brings, so the crystal may be unstable against one.", "The hull is built from a list of measured and predicted phases of these elements, in the same method. Most of those were relaxed by a learned potential and then loosely by DFT, which in a few left the potential's cell as it was.", "The states at the Fermi level are averaged over about 0.1 eV.", "Er is calculated as trivalent, with its 4f electrons held in the core, so their moment and levels are left out. Its PAW file is pslibrary's, regenerated with an added f projector that was set by agreement with VASP."], "caution": "Some of these results are doubtful; see the notes after them.", "values": {"formation_energy_eV_per_atom": -0.452, "energy_above_hull_meV_per_atom": 0, "band_gap_eV": 0.0, "states_at_fermi_level_per_eV_per_atom": 0.27, "unenhanced_sommerfeld_coefficient_mJ_per_K2_per_mol_of_atoms": 0.65, "density_g_per_cm3": 5.54, "volume_Å3_per_atom": 18.61, "magnetic_order_without_4f_moments": "none", "dimensions_of_bonding": 3, "is_polar": false, "nearest_neighbours_Å": {"Er–Al": 2.97}, "neighbours": {"Er": "12 Al at 2.97 Å [cuboctahedron]", "Al": "4 Er at 2.97 Å and 8 Al at 2.97 Å [cuboctahedron]"}, "lowest_mixture_of_other_formulas": [{"formula": "ErAl4", "space_group": "Imma", "share_of_atoms": 0.625, "formation_energy_eV_per_atom": -0.35, "structure_is_by_analogy": true}, {"formula": "ErAl2", "space_group": "Fd-3m", "share_of_atoms": 0.375, "formation_energy_eV_per_atom": -0.573, "structure_is_from": "the Materials Project"}], "energy_above_that_mixture_meV_per_atom": -19}, "measured": ["The measured magnetic order is antiferromagnetic, down to 2 K, by magnetisation measurements, on a single crystal (Gornicka et al., arXiv:2507.08984, 2025). The calculation holds the 4f electrons of Er in the core, and so leaves out their moments.", "The measured Néel temperature is 5.1 K, by magnetisation measurements, on a single crystal (Gornicka et al., arXiv:2507.08984, 2025). The calculation holds the 4f electrons of Er in the core, and so leaves out their moments.", "The measured effective moment of the f ion is 9.8 μB, fitted from 150 to 300 K, from a Curie–Weiss fit, on a single crystal (Gornicka et al., arXiv:2507.08984, 2025).", "A real order can be non-collinear, or repeat over a longer distance than any of the few arrangements that are calculated.", "Measured: density 5.498 g/cm³ (X-ray density)."], "structure": {"cell": {"a": 4.207}, "sites": [["Er", "1a", 0, 0, 0], ["Al", "3c", 0, 0.5, 0.5]], "relaxed_in": "r²SCAN", "before_relaxation": {"source": "a calculated one from the Materials Project", "space_group": "Pm-3m", "cell": {"a": 4.202}, "sites": [["Er", "1a", 0, 0, 0], ["Al", "3c", 0, 0.5, 0.5]]}}, "notes_on_the_results": {"notes": ["The formation energy is relative to hcp Er (with weak ferromagnetic 5d moments in r²SCAN; another order or stacking of that metal may lie slightly lower) and fcc Al.", "Another structure of this formula, one from the Materials Project in space group R-3m, lies 4 meV per atom below the crystal, which counts as a tie, and has nearly the same volume.", "The relaxed crystal is itself among the listed phases, one from the Materials Project, and the Materials Project or the COD lists a sample in its space group.", "Formation energies here have false steps from one lanthanide to the next. The energy above the hull mostly cancels these steps. These calculations overstate the lanthanides' contraction. In our r²SCAN tests against measured cells, insulators' volumes were typically 2% too large with Pr or Nd and 1 to 2% too small with Dy to Tm, against 0.5% too large with Y, La or Lu.", "No moments survive from a start with parallel spins."]}, "run_times": {"relaxation_and_ground_state": ["The learned potential PET-OMat, first guess at the structure, which DFT may not use (4 atoms): 8 s on 4 vCPUs (AMD EPYC).", "Our DFT code, r²SCAN single point, 3 runs (4 atoms): from 4 s (500 k-points, spin-polarised, light settings) to 6 s (128 k-points, spin-polarised) on 4 vCPUs (AMD EPYC), summing to 15 s.", "Our DFT code, r²SCAN relaxation, 2 runs (4 atoms): 6 s (500 k-points, 5 steps) and 9 s (2,916 k-points, 4 steps) on 4 vCPUs (AMD EPYC).", "Our DFT code, r²SCAN single point with band energies (4 atoms, 686 k-points, bands at 118 k-points): 7 s on 4 vCPUs (AMD EPYC).", "Together these used 3.0 vCPU-minutes."]}}